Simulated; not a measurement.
{"step": "SiH2Cl2* → SiH2Cl* + Cl*", "covered_by": "PF3*, 2 in the cell, or 1.8 a nm²", "face": "CoSi₂(111)", "about": "Part of a network of reactions for the thermal atomic layer deposition of CoSi2 on itself. The slab was cut from the crystal at rev-vdW-DF2's lattice (a = 5.349 Å), and is 10.7 Å thick, with its lowest 50% of atoms held and Si outermost. In rev-vdW-DF2 it had the lowest surface energy of 18 endings of 9 low-index faces that aren't polar, each in its smallest cell, at chemical potentials midway between those of the film's equilibria with its two neighbouring solids. In rev-vdW-DF2's tests of this slab with Cl, CO and an adatom, a finer k-mesh than the energies' moved an energy of adsorption by up to 0.02 eV (1.6%), a wider cell (where the site was the same) by 0.01 eV (1.2%), and more held layers by 0.09 eV (7.5%), where the percentages are of those energies' mean size.", "method": "Plane-wave PAW DFT in our DFT code. rev-vdW-DF2 made the structures and vibrations, from starts that learned potentials proposed, and r²SCAN+rVV10, optB88-vdW and RPBE are single points on those structures. optB88-vdW is close kin to rev-vdW-DF2, so their agreement shows little. RPBE has no dispersion, so it binds large fragments too weakly, to the slab and to each other. A star marks what is adsorbed. Energies are electronic, with no zero-point energy unless they say so. PET-MAD ran with D3 dispersion. The slab is Co36Si72, with its lowest 54 atoms held, in a cell of 1.12 nm² by 30 Å, with a dipole correction. Its k-mesh is 2×2 shifted for structures and 3×3 shifted for energies, which are extrapolated from a Gaussian smearing of 0.2 eV. Each energy had a search for lower electronic states. rev-vdW-DF2's also tested for a magnet, and the other methods have spin only where it found one. In a bond or a structure the slab's atoms are marked (s) and the layer's (l), and z is from the slab's highest atom under the layer alone. Atoms count as bonded within 1.22 times the sum of their covalent radii plus 0.1 Å, and hollows of different stacking aren't told apart. Wavenumbers are with the slab held still, so by the reduced mass the stretch of a bond to one of its atoms is too low, by up to about half where that atom is much the lighter. The layer is held still too, so the stretch of a heavy atom's bond to one of its light atoms can be several times too low. The layer's copies are spectators, and whatever the equation names is added to them. Every structure has that same count, which stay whole on the slab but are arranged anew, and its energy is taken against the layer alone, as its own search arranged it, which needn't be the lowest way. What is added can squeeze the spectators into the rest of a small cell, which can cost more than on a wide face at this coverage. Only a metal atom that is added, bare or in a complex, may bond to spectators, and not if one of its ligands is their like. Any other bond to one counts as another species, and so as another step. Whether such a layer would form, or last at a process's temperature, isn't tested here. Each reactant and product is at its lowest found, in a cell of its own with the whole layer. But SiH2Cl2* was sought by landing the free molecule, so a lower form may lie behind a barrier. A path may pass through such a form, and the values still count from the given one.", "the_layer_alone_in_rev-vdW-DF2": {"copies_by_their_bonds": {"P to 1 Co": 2}}, "search": "The learned potential PET-MAD began 18 scans and 40 guesses with the bonds half made, tried tops in 96 further arrangements of the spectators, and refined the lowest. A further search put DFT's top on the clean face among the spectators. DFT tried only the lowest few paths, and a lower one may exist. Moves between sites, of the spectators too, are taken to be faster than the step.", "known_errors": ["Against 15 barriers of small molecules on Ru, Rh, Ir and NiAl, derived from measurements (three are those of functionals that match molecular beams, one of them RPBE), the mean absolute error was 0.41 eV (46% of the mean size) in rev-vdW-DF2, 0.50 (55%) in r²SCAN+rVV10, 0.35 (39%) in optB88-vdW and 0.16 (18%) in RPBE. On average rev-vdW-DF2 put the 7 from the gas 0.56 eV (77%) too low, the 5 splittings on the surface 0.29 eV (31%) too low and the 3 recombinations 0.28 eV (22%) too high. In rev-vdW-DF2, 29 differences between them of over 0.2 eV (0.87 on average) were 58% off, and 86% had the right sign. So rev-vdW-DF2 missed our pass mark (0.2 eV and 25%, with differences under 50% off and 85% right in sign). RPBE met it. Trends between faces are barely tested. No measured case had a halogen, a precursor or a large ligand, or was on Mo or a silicide.", "That check is of clean faces. Among spectators only two values were checked, water's binding among O on Ru and CO's barrier to burning among O on Rh (with 0.44 of a layer, against the measured 0.5), and the mean absolute error was 0.18 eV (20% of the mean size) in rev-vdW-DF2, 0.33 (37%) in r²SCAN+rVV10, 0.18 (21%) in optB88-vdW and 0.27 (30%) in RPBE. These are too few for a pass.", "A lower arrangement may exist. A fragment that is no step's reactant has seldom had such a start.", "Of 161 random states and tops on covered faces, a search twice as long from another seed found one lower by over 0.1 eV for 29 (18%), by 1.12 eV at most, and only a higher one for 25. It found one for 1 of the 2 that had none.", "In 14 random cases with no spin in the narrower cells, VASP's r²SCAN+rVV10 gave the saddles' heights over their two ends within 0.008 eV of this program's on average (1.0% of their mean size), and 0.04 eV at worst."], "outcome": "The top is a saddle that was converged on DFT's forces, with a negative curvature along its mode. DFT relaxations from its two sides gave the structures before and after it. Those could stop at 0.05 eV/Å, so either may be a shelf and no true minimum.", "top_above_the_reactants_eV": {"covered": {"rev-vdW-DF2": 0.7, "r²SCAN+rVV10": 0.75, "optB88-vdW": 0.81, "RPBE": 0.94, "range": "0.24 eV, 30% of their mean size (0.11 eV without RPBE)"}, "clean": {"rev-vdW-DF2": 0.79, "r²SCAN+rVV10": 0.86, "optB88-vdW": 0.88, "RPBE": 1.01}}, "top_above_the_free_molecule_eV": {"covered": {"rev-vdW-DF2": 0.28, "r²SCAN+rVV10": 0.32, "optB88-vdW": 0.26, "RPBE": 1.13, "range": "0.87 eV, 175% of their mean size (0.06 eV without RPBE)", "signs": "agree"}, "clean": {"rev-vdW-DF2": 0.44, "r²SCAN+rVV10": 0.49, "optB88-vdW": 0.43, "RPBE": 1.19}}, "top_above_the_products_eV": {"covered": {"rev-vdW-DF2": 1.27, "r²SCAN+rVV10": 1.49, "optB88-vdW": 1.26, "RPBE": 1.24, "range": "0.25 eV, 19% of their mean size (0.23 eV without RPBE)"}, "clean": {"rev-vdW-DF2": 1.54, "r²SCAN+rVV10": 1.83, "optB88-vdW": 1.47, "RPBE": 1.41}}, "reaction_energy_eV": {"covered": {"rev-vdW-DF2": -0.57, "r²SCAN+rVV10": -0.73, "optB88-vdW": -0.46, "RPBE": -0.3, "range": "0.43 eV, 83% of their mean size (0.27 eV without RPBE)", "signs": "agree"}, "clean": {"rev-vdW-DF2": -0.74, "r²SCAN+rVV10": -0.97, "optB88-vdW": -0.59, "RPBE": -0.4}}, "rise_of_the_top_from_the_clean_face_eV": {"rev-vdW-DF2": -0.16, "r²SCAN+rVV10": -0.17, "optB88-vdW": -0.17, "RPBE": -0.06, "range": "0.11 eV, 79% of their mean size (0.01 eV without RPBE)", "signs": "agree"}, "rates": {"about": "By transition-state theory, at kT/h over the highest in free energy of the top and the two sides, with no tunnelling, diffusion or count of equivalent paths. Where two fragments meet, a constant is per site, and is to be multiplied by both coverages. The adsorbate's atoms vibrate harmonically on a rigid slab, with imaginary modes and those under 50 cm⁻¹ raised to that, which understates the entropy of what is loosely bound. They leave out the layer's own vibrations and the entropy of its arrangements.", "°C": [200, 300, 400], "forward": {"rev-vdW-DF2_zero_point_change_to_the_top_eV": -0.04, "rev-vdW-DF2_prefactor_over_the_top_at_300_°C_per_s": "4.4e+11", "log10_rate_constant_per_s": {"rev-vdW-DF2": [4.5, 5.8, 6.7], "r²SCAN+rVV10": [4.0, 5.4, 6.3], "optB88-vdW": [3.4, 4.9, 5.9], "RPBE": [2.0, 3.7, 4.9], "range": [2.5, 2.1, 1.8], "range_without_RPBE": [1.1, 0.9, 0.8]}}, "backward": {"rev-vdW-DF2_zero_point_change_to_the_top_eV": -0.01, "rev-vdW-DF2_prefactor_over_the_top_at_300_°C_per_s": "2.4e+12", "log10_rate_constant_per_s": {"rev-vdW-DF2": [-1.1, 1.3, 2.9], "r²SCAN+rVV10": [-3.3, -0.6, 1.3], "optB88-vdW": [-1.0, 1.4, 3.0], "RPBE": [-0.7, 1.5, 3.2], "range": [2.6, 2.1, 1.9], "range_without_RPBE": [2.3, 2.0, 1.7]}}, "from_the_gas": {"about": "Of an ideal gas that is trapped at every collision, and then either leaves or takes this step, on 15 sites a nm². It assumes a free way to where the path begins, which may be a ready hole in the layer, so the real chance may be orders of magnitude lower.", "collisions_per_site_and_s_at_10_Pa": [8000.0, 7300.0, 6700.0], "log10_chance_per_collision_if_the_way_in_is_free": {"rev-vdW-DF2": [-7.2, -6.5, -6.0], "r²SCAN+rVV10": [-7.7, -6.9, -6.4], "optB88-vdW": [-7.1, -6.4, -5.9], "RPBE": [-16.3, -14.0, -12.4], "range": [9.2, 7.6, 6.5], "range_without_RPBE": [0.6, 0.5, 0.5]}}}, "in_rev-vdW-DF2": {"apart": {"SiH2Cl2*": "it lies clear of the slab", "Cl*": "Cl to 1 Si", "SiH2Cl*": "Si to 1 Co and 1 Si"}, "along_the_path": {"before": {"eV_against_the_top_on_the_structures_mesh": -0.64, "parting_Si2–Cl5_Å": 2.07, "bonded": "it lies clear of the slab"}, "top": {"eV_against_the_top_on_the_structures_mesh": 0.0, "parting_Si2–Cl5_Å": 2.35, "bonded": "Si to 1 Si; Cl to 1 Si"}, "after": {"eV_against_the_top_on_the_structures_mesh": -0.8, "parting_Si2–Cl5_Å": 3.5, "bonded": "Si to 1 Si; Cl to 1 Si"}}, "at_the_top": {"bonds_to_the_slab_Å": {"Si2–Si(s)": [2.67], "Cl5–Si(s)": [2.38]}, "own_bonds_Å": {"Cl1–Si2": 2.08, "Si2–H3": 1.49, "Si2–H4": 1.52, "Si2–Cl5": 2.35}, "bader_charge_e": -0.29, "bader_charges_e": {"Cl1": -0.73, "Si2": 2.27, "H3": -0.6, "H4": -0.58, "Cl5": -0.66}, "work_function_eV": {"the_layer_alone": 5.28, "with_it": 5.47}, "wavenumbers_cm-1": "116i 35 60 72 87 135 223 250 484 675 778 781 815 1777 2133", "to_the_nearest_spectators_Å": ["Cl5–F(l) 3.22", "Cl1–F(l) 3.91"], "structure_Å": "Cl1 0.00 0.00 3.89; Si2 1.22 0.23 2.22; H3 2.31 -0.72 2.53; H4 0.37 1.25 1.48; Cl5 2.75 2.01 2.42; Si(s) 0.55 -1.10 0.01; Si(s) 2.54 2.19 0.05; F(l) 2.47 5.21 2.61; F(l) -3.18 1.87 2.59"}}, "notes": ["The two faces' tops are bound in unlike ways, so their difference includes a change of path.", "In RPBE the reactant lies above the free molecule at this structure, so barriers and rates from that state mean little there."], "run_times": ["a search for a fragment's layers with the learned potential PET-MAD (144 atoms): 6,274 s on 16 vCPUs (AMD EPYC).", "anneals by molecular dynamics, and relaxations with a learned potential, and not DFT (116 atoms): 152 s on one shared H100.", "relaxations with a learned potential, and not DFT (116 atoms): 1 s on one shared H100.", "rev-vdW-DF2 relaxation of a slab in our DFT code, 3 runs (116 atoms): 50 to 235 s each on 16 vCPUs (AMD EPYC, Intel Xeon).", "rev-vdW-DF2 single point on a slab in our DFT code, with a search for lower electronic states, 4 runs (116 to 121 atoms): 32 to 509 s each on 16 vCPUs (AMD EPYC, Intel Xeon).", "a search for a fragment's poses with the learned potential PET-MAD (113 atoms): 356 s on 16 vCPUs (AMD EPYC).", "a search for a step's saddles with the learned potential PET-MAD, 3 runs (113 to 121 atoms): 1,104 to 1,431 s each on 16 vCPUs (AMD EPYC).", "a search for a fragment's poses among spectators with the learned potential PET-MAD (121 atoms): 364 s on 16 vCPUs (AMD EPYC).", "rev-vdW-DF2 search for a saddle and its ends in our DFT code, with the learned potential PET-MAD choosing the steps, 2 runs (121 atoms): 430 to 2,074 s each on 16 vCPUs (AMD EPYC, Intel Xeon).", "r²SCAN+rVV10 single point on a slab in our DFT code, with a search for lower electronic states, 2 runs (116 to 121 atoms): 172 to 388 s each on 16 vCPUs (AMD EPYC).", "optB88-vdW single point on a slab in our DFT code, with a search for lower electronic states, 2 runs (116 to 121 atoms): 61 to 121 s each on 16 vCPUs (AMD EPYC, Intel Xeon).", "RPBE single point on a slab in our DFT code, with a search for lower electronic states, 2 runs (116 to 121 atoms): 55 to 74 s each on 16 vCPUs (AMD EPYC).", "rev-vdW-DF2 force constants of an adsorbate by finite differences in our DFT code (121 atoms): 1,714 s on 16 vCPUs (Intel Xeon)."]}